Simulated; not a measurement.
{"step": "SiHCl2* → SiCl2* + H*", "face": "Ni(111)", "about": "Part of a network of reactions for the thermal atomic layer deposition of Ni on itself. The slab was cut from the crystal at rev-vdW-DF2's lattice (a = 3.497 Å), and is 6.1 Å thick, with its lowest 50% of atoms held. It's a magnet in rev-vdW-DF2, with up to 0.7 μB on an atom, and the learned potentials that proposed its structures take no spin. In rev-vdW-DF2's tests of this slab with Cl, CO and an adatom, a finer k-mesh than the energies' moved an energy of adsorption by up to 0.01 eV (0.8%), a wider cell (where the site was the same) by 0.007 eV (0.4%), and more held layers by 0.01 eV (0.6%), where the percentages are of those energies' mean size. r²SCAN+rVV10 makes the clean slab a stronger magnet than rev-vdW-DF2 does (0.81 μB an atom against 0.65), and can stand apart on it: counted from CH₄ and H₂, it puts a C atom 0.48 eV higher, against at most 0.13 on the pure metals without spin.", "method": "Plane-wave PAW DFT in our DFT code. rev-vdW-DF2 made the structures and vibrations, from starts that learned potentials proposed, and r²SCAN+rVV10, optB88-vdW and RPBE are single points on those structures. optB88-vdW is close kin to rev-vdW-DF2, so their agreement shows little, and RPBE has no dispersion, so it binds large fragments too weakly. A star marks what is adsorbed. Each fragment is alone in its cell on a clean face, where a film that grows is crowded and rough. Energies are electronic, with no zero-point energy unless they say so. The slab is Ni64, with its lowest 32 atoms held, in a cell of 0.85 nm² by 22.5 Å, with a dipole correction. Its k-mesh is 2×2 shifted for structures and 3×3 shifted for energies, which are extrapolated from a Gaussian smearing of 0.2 eV. Each energy had a search for lower electronic states. rev-vdW-DF2's also tested for a magnet, and the other methods have spin only where it found one. Wavenumbers are with the slab held still, so by the reduced mass the stretch of a bond to one of its atoms is too low, by up to about half where that atom is much the lighter. Reactants and products are each at their lowest found, and apart, from runs that aren't among those timed here. Atoms count as bonded within 1.22 times the sum of their covalent radii plus 0.1 Å, and hollows of different stacking aren't told apart.", "search": "The learned potential PET-MAD began 18 scans and 40 guesses with the bonds half made, and refined the lowest, which it also tried at 24 other places. Another learned potential climbed from 32 copies of the lowest tops. DFT tried 2 of the lowest paths, and a lower one may exist. Moves between sites and conformers are taken to be faster than the step. One calculator jumped between all these structures, which is the likely cause of any warning on its trajectory's energy.", "known_errors": ["Against 15 barriers of small molecules on Ru, Rh, Ir and NiAl, derived from measurements (three are those of functionals that match molecular beams, one of them RPBE), the mean absolute error was 0.41 eV (46% of the mean size) in rev-vdW-DF2, 0.50 (55%) in r²SCAN+rVV10, 0.35 (39%) in optB88-vdW and 0.16 (18%) in RPBE. On average rev-vdW-DF2 put the 7 from the gas 0.56 eV (77%) too low, the 5 splittings on the surface 0.29 eV (31%) too low and the 3 recombinations 0.28 eV (22%) too high. In rev-vdW-DF2, 29 differences between them of over 0.2 eV (0.87 on average) were 58% off, and 86% had the right sign. So rev-vdW-DF2 missed our pass mark (0.2 eV and 25%, with differences under 50% off and 85% right in sign). RPBE met it. Trends between faces are barely tested. No measured case had a halogen, a precursor or a large ligand, or was on Mo or a silicide.", "A random 162 steps were searched again on PET-MAD alone, about three times as hard and from another seed. In rev-vdW-DF2 its top was over 0.1 eV lower (about 14% of a typical barrier) in 24, and that much higher in 11. Only 10 of the lower ones were converged saddles that lead to the products, and those were at most 0.5 eV lower.", "As a test of the program alone, VASP made r²SCAN+rVV10 single points on the same structures for 1099 steps of smaller fragments without spin. Its barriers differed from our DFT code's by a mean 0.004 eV (0.6% of their mean size), and by at most 0.03."], "outcome": "The top is a saddle that was converged on DFT's forces, with a negative curvature along its mode. DFT relaxations from its two sides gave the structures before and after it. Those could stop at 0.05 eV/Å, so either may be a shelf and no true minimum. The saddle's mode hardly changes the reacting Si–H distance, so it's mainly another motion, such as a turn, a slide or an approach to the slab.", "top_above_the_reactants_eV": {"rev-vdW-DF2": 0.06, "r²SCAN+rVV10": 0.14, "optB88-vdW": 0.04, "RPBE": -0.06, "range": "0.20 eV, of values near zero (0.10 eV without RPBE)"}, "reaction_energy_eV": {"rev-vdW-DF2": -0.65, "r²SCAN+rVV10": -0.55, "optB88-vdW": -0.61, "RPBE": -0.73, "range": "0.18 eV, 28% of their mean size (0.10 eV without RPBE)", "signs": "agree"}, "rates": {"about": "By transition-state theory, at kT/h over the highest in free energy of the top and the two sides, with no tunnelling, diffusion or count of equivalent paths. Where two fragments meet, a constant is per site, and is to be multiplied by both coverages. The adsorbate's atoms vibrate harmonically on a rigid slab, with imaginary modes and those under 50 cm⁻¹ raised to that, which understates the entropy of what is loosely bound.", "°C": [200, 300, 400], "forward": {"rev-vdW-DF2_zero_point_change_to_the_top_eV": -0.01, "rev-vdW-DF2_prefactor_over_the_top_at_300_°C_per_s": "2.6e+12", "log10_rate_constant_per_s": {"rev-vdW-DF2": [11.9, 12.0, 12.1], "r²SCAN+rVV10": [11.0, 11.3, 11.5], "optB88-vdW": [12.1, 12.2, 12.2], "RPBE": [13.0, 13.0, 13.0], "range": [2.0, 1.7, 1.5], "range_without_RPBE": [1.1, 0.9, 0.7]}}, "backward": {"rev-vdW-DF2_zero_point_change_to_the_top_eV": 0.02, "rev-vdW-DF2_prefactor_over_the_top_at_300_°C_per_s": "3.9e+12", "log10_rate_constant_per_s": {"rev-vdW-DF2": [4.8, 6.2, 7.2], "r²SCAN+rVV10": [5.0, 6.4, 7.3], "optB88-vdW": [5.5, 6.8, 7.7], "RPBE": [5.1, 6.5, 7.5], "range": [0.7, 0.6, 0.5], "range_without_RPBE": [0.7, 0.6, 0.5]}}}, "in_rev-vdW-DF2": {"apart": {"SiHCl2*": "Cl to 1 Ni (×2); Si to 3 Ni", "SiCl2*": "Cl to 1 Ni; Si to 4 Ni", "H*": "H to 3 Ni"}, "along_the_path": {"before": {"eV_against_the_top_on_the_structures_mesh": -0.06, "parting_Si2–H3_Å": 1.49, "bonded": "Cl to 1 Ni (×2); Si to 3 Ni"}, "top": {"eV_against_the_top_on_the_structures_mesh": 0.0, "parting_Si2–H3_Å": 1.5, "bonded": "Si to 3 Ni; Cl to 1 Ni"}, "after": {"eV_against_the_top_on_the_structures_mesh": -0.68, "parting_Si2–H3_Å": 2.83, "bonded": "Si to 4 Ni; H to 3 Ni; Cl to 1 Ni"}}, "at_the_top": {"bonds_to_the_slab_Å": {"Si2–Ni(s)": [2.26, 2.38, 2.51], "Cl4–Ni(s)": [2.36]}, "own_bonds_Å": {"Cl1–Si2": 2.1, "Si2–H3": 1.5, "Si2–Cl4": 2.21}, "bader_charge_e": -0.04, "bader_charges_e": {"Cl1": -0.71, "Si2": 1.89, "H3": -0.59, "Cl4": -0.63}, "work_function_eV": {"clean": 5.33, "with_it": 5.43}, "d_band_centre_of_the_bonded_atoms_when_clean_eV": -1.46, "moment_of_the_cell_μB": {"clean": 41.45, "with_it": 40.67}, "largest_move_of_a_slab_atom_Å": 0.14, "wavenumbers_cm-1": "27i 25 51 56 124 157 222 354 468 624 691 2093", "structure_Å": "Cl1 0.00 0.00 3.17; Si2 1.38 1.00 1.94; H3 1.60 2.29 2.67; Cl4 3.27 -0.01 2.47; Ni(s) 0.45 0.23 0.02; Ni(s) 1.69 2.39 0.03; Ni(s) 2.95 0.21 0.14"}}, "notes": ["In RPBE the top lies below the reactants or the products, so the barrier is only the rise to the higher of those."], "run_times": ["a search for a fragment's poses with the learned potential PET-MAD (68 atoms): 793 s on 16 vCPUs (Intel Xeon).", "a search for a step's saddles with the learned potential PET-MAD (68 atoms): 1,463 s on 16 vCPUs (AMD EPYC).", "rev-vdW-DF2 search for a saddle and its ends in our DFT code, with the learned potential PET-MAD choosing the steps (68 atoms): 1,112 s on 16 vCPUs (Intel Xeon).", "rev-vdW-DF2 relaxation of a slab in our DFT code (64 atoms): 78 s on 16 vCPUs (AMD EPYC).", "rev-vdW-DF2 single point on a slab in our DFT code, with a search for lower electronic states, 3 runs (64 to 68 atoms): 129 to 168 s each on 16 vCPUs (AMD EPYC, Intel Xeon).", "r²SCAN+rVV10 single point on a slab in our DFT code, with a search for lower electronic states, 2 runs (64 to 68 atoms): 550 to 654 s each on 16 vCPUs (AMD EPYC, Intel Xeon).", "optB88-vdW single point on a slab in our DFT code, with a search for lower electronic states, 2 runs (64 to 68 atoms): 158 to 161 s each on 16 vCPUs (AMD EPYC).", "RPBE single point on a slab in our DFT code, with a search for lower electronic states, 2 runs (64 to 68 atoms): 316 to 496 s each on 16 vCPUs (Intel Xeon).", "searches for saddles and their ends with a learned potential, and not DFT (68 atoms): 12 s on one shared H100.", "rev-vdW-DF2 force constants of an adsorbate by finite differences in our DFT code (68 atoms): 433 s on 16 vCPUs (AMD EPYC)."]}